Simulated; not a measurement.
{"formula": "SrPdO2", "space_group": "Cmme", "property": "orbital make-up of the electronic states", "method": {"name": "r²SCAN, with Löwdin's projections of the states", "program": "our DFT code", "known_error": "In our tests on 61 crystals, our DFT code and VASP agreed within 0.05 eV on a centre and 1 point on a share nine times in ten, but another choice of orbitals often changes a share by 10 to 60% of itself, and typically moves a centre by 0.1 eV, or by 0.3 for an early metal's d and 0.7 for a metal's p."}, "notes": ["Our DFT code projects the states on free atoms' orbitals, made orthogonal by Löwdin's method, and our own script averages over energy, so counts and shares are approximate.", "A shell's centre is the mean energy of the middle 80% of its filled states, over all its element's atoms, and its marks are the means around their 10% and 90% points. Its count includes its share of the bonds, so a formally empty shell has one too.", "What a shell has below the lowest energy that is counted, as in the 2s bands of N, O and F, is left out, so its count can be short.", "Energies are from the Fermi level, and states are counted down to −12 eV. A shell may have gaps between its marks, so its centre is a mean and needn't be a level. Weight in a distant band can pull a mark far out, and the centre too.", "Densities of states are of both spins, and are converged to about 5%, except beside narrow peaks and in dips. Those at the Fermi level are averaged over about 0.1 eV, so beside a steep edge they take in its tail.", "The rest of the states lies in shells that aren't named, such as most elements' outer s, or in no orbital, as between the atoms. Most metals' empty p shells aren't projected on, so their neighbours' counts and shares take in part of that weight.", "The empty d shell of Sr is projected on for the shares, and not for the counts.", "The d shell of Sr is wide enough to take in part of the neighbours' states, so its weight at the Fermi level can be too high."], "structure": {"cell": {"a": 8.045, "b": 8.151, "c": 3.453}, "sites": [["Sr", "4c", 0, 0, 0], ["Pd", "4f", 0.25, 0.25, 0.5], ["O", "4b", 0.25, 0, 0.5], ["O", "4g", 0, 0.25, 0.4468]], "relaxed_in": "r²SCAN", "starting_structure": "a calculated one from the Alexandria database"}, "values": {"filled_shells": {"Pd 4d": {"electrons_per_atom": 8.6, "centre_eV": -2.64, "lower_mark_eV": -5.4, "upper_mark_eV": -0.4}, "O 2p": {"electrons_per_atom": 5.1, "centre_eV": -3.18, "lower_mark_eV": -5.7, "upper_mark_eV": -0.6}}, "states_at_the_fermi_level_per_eV_per_atom": 0.38, "mean_states_per_eV_per_atom_in_ranges_from_the_fermi_level": {"−1.5 to 0 eV": 0.87, "−0.3 to 0 eV": 0.83, "0 to 0.3 eV": 0.15, "0 to 1.5 eV": 0.14}, "shares_at_the_fermi_level_percent": {"Pd 4d": 51, "O 2p": 44, "Sr 4d": 1, "the rest": 4}, "states_at_the_fermi_level_per_eV_per_atom_of_its_element": {"Sr 4d": 0.022, "Pd 4d": 0.76, "O 2p": 0.33}}, "ground_state": {"method": "r²SCAN", "program": "our DFT code", "energy_above_hull_meV_per_atom": 81, "magnetic_order": "none"}, "notes_on_the_results": {"notes": ["Within 1.5 eV of the Fermi level the density of states, per eV and atom and averaged over about 0.1 eV, is highest (1.34) at −0.40 eV. It stays above half of that from −0.88 to −0.08 eV. Within 1.5 eV of the Fermi level it is lowest (0.087) at +0.30 eV."]}, "run_times": {"this_property": ["Our DFT code, r²SCAN single point with density of states, 2 runs (8 atoms, 360 k-points, 2,736-point k-mesh for the density of states): 14 to 16 s each on 16 vCPUs (AMD EPYC).", "Of these, the runs added for the analysis of the shells (methods run: r²SCAN) used 4.3 vCPU-minutes.", "Of these, the runs added for the analysis of the Fermi level (methods run: r²SCAN) used 3.7 vCPU-minutes.", "A calculation may also rest on runs that weren't added for it."]}}